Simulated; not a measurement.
{"formula": "CsCuScF6", "space_group": "Imma", "property": "orbital make-up of the electronic states", "method": {"name": "r²SCAN+U (U = 3 eV on Cu), with Löwdin's projections of the states", "program": "our DFT code", "known_error": "In our tests on eleven compounds of Cr to Ni, VASP's U, which acts on other orbitals than our DFT code's, gave the d states 1 to 9 points more of the valence edge, in one made the lowest empty state another band's, and moved the d states' centre up by up to 0.4 eV and the anion's p down by up to 0.6 in the five where those were compared, while another choice of orbitals often changes a share by 10 to 60% of itself."}, "notes": ["Our DFT code projects the states on free atoms' orbitals, made orthogonal by Löwdin's method, and our own script averages over energy, so counts and shares are approximate.", "A shell's centre is the mean energy of the middle 80% of its filled states, over all its element's atoms, and its marks are the means around their 10% and 90% points. Its count includes its share of the bonds, so a formally empty shell has one too.", "What a shell has below the lowest energy that is counted, as in the 2s bands of N, O and F, is left out, so its count can be short.", "Energies are from the valence-band top, and states are counted down to −12 eV, or −17 for Cs 5p. A shell may have gaps between its marks, so its centre is a mean and needn't be a level. Weight in a distant band can pull a mark far out, and the centre too.", "The U lowers the filled states of the shell that it acts on and raises the empty ones, so these figures depend on its size.", "The shares of the highest filled and the lowest empty state are means over any states that are degenerate with them. Those within 0.3 eV can differ, since a flatter band nearby can outweigh that state.", "The rest of the states lies in shells that aren't named, such as most elements' outer s, or in no orbital, as between the atoms. Most metals' empty p shells aren't projected on, so their neighbours' counts and shares take in part of that weight.", "The empty d shell of Cs isn't projected on, so the other atoms' shares take in part of that weight.", "The d shell of Sc is wide enough to take in part of the neighbours' states, so its weight in the filled states can be too high.", "These states are calculated without spin–orbit coupling, which would split Cs 5p.", "The remaining notes are on the crystal's structure and ground state.", "In our tests on five chlorides and bromides, the gap in r²SCAN with a U was up to 1.5 eV too narrow. We have tested no fluoride, whose gap may be several eV too narrow.", "r²SCAN+U can choose the wrong magnetic order, or give one to a crystal that really has none."], "caution": "The crystal's structure or ground state is in some doubt; see the notes after the results.", "values": {"filled_shells": {"Cs 5p": {"electrons_per_atom": 6.0, "centre_eV": -6.12, "lower_mark_eV": -6.3, "upper_mark_eV": -5.5}, "Cu 3d": {"electrons_per_atom": 9.1, "centre_eV": -2.83, "lower_mark_eV": -5.1, "upper_mark_eV": -0.7}, "Sc 3d": {"electrons_per_atom": 1.0, "centre_eV": -3.76, "lower_mark_eV": -4.8, "upper_mark_eV": -2.3}, "F 2p": {"electrons_per_atom": 5.7, "centre_eV": -3.04, "lower_mark_eV": -4.6, "upper_mark_eV": -1.7}}, "shares_within_0.3_eV_of_the_valence_band_top_percent": {"Cu 3d": 61, "F 2p": 36, "Sc 3d": 1, "the rest": 2}, "shares_within_0.3_eV_of_the_conduction_band_bottom_percent": {"Cu 3d": 81, "F 2p": 15, "Sc 3d": 1, "the rest": 4}, "shares_of_the_highest_filled_state_percent": {"Cu 3d": 58, "F 2p": 40, "the rest": 2}, "shares_of_the_lowest_empty_state_percent": {"Cu 3d": 81, "F 2p": 14, "Sc 3d": 1, "the rest": 4}}, "structure": {"cell": {"a": 7.162, "b": 7.696, "c": 10.827}, "sites": [["Cs", "4e", 0, 0.25, 0.6004], ["Cu", "4c", 0.25, 0.25, 0.25], ["Sc", "4a", 0, 0, 0], ["F", "4e", 0, 0.25, 0.3063], ["F", "4e", 0, 0.25, 0.935], ["F", "16j", 0.2022, 0.0556, 0.1204]], "relaxed_in": "r²SCAN+U (U = 3 eV on Cu)", "starting_structure": "a calculated one from the Materials Project"}, "ground_state": {"method": "r²SCAN+U", "program": "our DFT code", "energy_above_hull_meV_per_atom": 0, "magnetic_order": "antiferromagnetic"}, "notes_on_the_results": {"notes": ["The highest energy at which Cs 5p holds most of the states is −5.89 eV, and the next band begins 0.60 eV above that.", "The remaining notes are on the crystal's structure and ground state.", "The electrons with a U may settle in several states, and this is the lowest that a search found in this cell."]}, "run_times": {"this_property": ["Our DFT code, r²SCAN+U single point with density of states (18 atoms, 5×5×5 k-mesh, 11×11×11 k-mesh for the density of states, spin-polarised): 2.7 min on 16 vCPUs (Intel Xeon)."]}}